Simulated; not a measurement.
{"formula": "Pd4Ag3Au", "space_group": "I4/mmm", "property": "plasma frequency and Fermi velocity", "method": {"name": "r²SCAN", "program": "The DFT code and BoltzTraP2 26.3.1", "known_error": "In our tests on 28 metals, its plasma frequencies missed the measured ones by 13% in the median and were mostly too high, most of all in the magnets Fe and FeSn, at 1.7 and 2.6 times the measured."}, "notes": ["BoltzTraP2 interpolated the bands from 351 irreducible k-points. The sums over the Fermi surface are at 300 K, without spin–orbit coupling. The plasma frequency is Drude's, unscreened. All electrons are taken to have one mean free path λ, which isn't calculated. Correlations that make electrons heavier are left out."], "values": {"plasma_frequency_eV": 6.16, "rms_fermi_velocity_1e5_m_per_s": 7.78, "resistivity_times_mean_free_path_1e-16_ohm_m2": 11.2, "lowest_plasma_frequency_eV": 6.11, "highest_plasma_frequency_eV": 6.26, "resistivity_times_mean_free_path_along_best_axis_1e-16_ohm_m2": 10.9, "resistivity_times_mean_free_path_along_worst_axis_1e-16_ohm_m2": 11.8}, "structure": {"cell": {"a": 3.997, "c": 16.066}, "sites": [["Pd", "8g", 0, 0.5, 0.1251], ["Ag", "2a", 0, 0, 0], ["Ag", "4e", 0, 0, 0.25], ["Au", "2b", 0, 0, 0.5]], "relaxed_in": "r²SCAN", "starting_structure": "a calculated one from the Alexandria database"}, "ground_state": {"method": "r²SCAN", "program": "dft", "energy_above_hull_meV_per_atom": 12, "magnetic_order": "none"}, "notes_on_the_results": {"notes": ["The plasma frequency is 6.11 eV in the ab plane and 6.26 along c, with a root mean square of 6.16. On their own k-mesh, these sums have 0.39 states per eV and atom at the Fermi level.", "The resistivity times λ is 10.9 × 10⁻¹⁶ Ω m² in the ab plane and 11.8 along c, with a harmonic mean of 11.2."]}, "run_times": {"this_property": ["r²SCAN single point with band energies, 2 runs (8 atoms, 400 k-points): 10 s (bands at 60 k-points) and 15 s (bands at 157 k-points) on 4 vCPUs (AMD EPYC).", "r²SCAN single point with band energies, 3 runs (8 atoms, 400 k-points): from 12 s (bands at 351 k-points) to 15 s (bands at 320 k-points) on 16 vCPUs (AMD EPYC), summing to 42 s.", "BoltzTraP2, band interpolation and Boltzmann transport, 3 runs (8 atoms, 7 bands): from 10 s (60 irreducible k-points) to 24 s (351 irreducible k-points) on 4 vCPUs (AMD EPYC), summing to 48 s.", "Together these used 16 vCPU-minutes."]}}